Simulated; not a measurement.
{"formula": "SrPb3S4", "space_group": "Cmmm", "property": "effective masses", "method": {"name": "r²SCAN+rVV10 without spin–orbit coupling or phonons, as the bare bands' conductivity masses, averaged over each edge's carriers at 300 K", "program": "The DFT code and BoltzTraP2 26.3.1", "known_error": "In our tests on two lead chalcogenides, of whose gaps spin–orbit coupling takes much, masses without it were about four times the measured ones or more."}, "notes": ["A carrier's mass is the harmonic mean over directions.", "The distance to the next band is the least at one k-point, among the states within 0.1 eV of the edge.", "Coordinates of k are in the reciprocal axes of the conventional cell.", "The remaining notes are on the crystal's structure and ground state.", "The ground state's two gaps alone don't show whether spin–orbit coupling has inverted the bands.", "Without spin–orbit coupling, the gap in r²SCAN+rVV10 of a compound of Pb, Bi or Po can be far wider than the real one, as it is in PbTe and Bi₂Te₃.", "With spin–orbit coupling a gap in r²SCAN+rVV10 is usually too narrow, unless the bands are inverted, so it needn't be nearer the real one than the gap without."], "caution": "Some of these results are doubtful; see the notes after them.", "values": {"electron_mass_mₑ": 0.2, "electron_masses_by_direction_mₑ": {"along a": 0.15, "along c": 0.15, "along b": 0.66}, "electron_density_of_states_mass_mₑ": 0.35, "effective_density_of_conduction_states_at_300_K_per_cm3": 5.2e+18, "conduction_bottom_at": "zone-boundary point k = (0, 1, 0.5)", "distance_to_the_next_conduction_band_eV": 0.26, "hole_mass_mₑ": 0.18, "hole_masses_by_direction_mₑ": {"along c": 0.16, "along b": 0.19, "along a": 0.19}, "hole_density_of_states_mass_mₑ": 0.21, "effective_density_of_valence_states_at_300_K_per_cm3": 2.4e+18, "valence_top_at": "Γ", "distance_to_the_next_valence_band_eV": 1.49}, "structure": {"cell": {"a": 8.443, "b": 11.929, "c": 4.216}, "sites": [["Sr", "2a", 0, 0, 0], ["Pb", "2b", 0.5, 0, 0], ["Pb", "4f", 0.25, 0.25, 0.5], ["S", "4h", 0.2486, 0, 0.5], ["S", "4i", 0, 0.2493, 0]], "relaxed_in": "r²SCAN+rVV10", "starting_structure": "a calculated one from the Alexandria database"}, "ground_state": {"method": "r²SCAN+rVV10", "program": "dft", "energy_above_hull_meV_per_atom": 10, "magnetic_order": "none"}, "notes_on_the_results": {"notes": ["Spin–orbit coupling, which is left out, takes much of HSE06's gap, so the real masses may be far from these, and even several times lighter.", "The conduction band comes within 0.02 eV of its bottom at Γ too."]}, "run_times": {"this_property": ["r²SCAN+rVV10 single point with band energies (8 atoms, 120 k-points, bands at 54 k-points): 7 s on 4 vCPUs (AMD EPYC).", "r²SCAN+rVV10 single point with band energies, 5 runs (8 atoms, 120 k-points): from 10 s (bands at 134 k-points) to 22 s (bands at 320 k-points) on 16 vCPUs (Intel Xeon), summing to 64 s.", "BoltzTraP2, band interpolation and Boltzmann transport (8 atoms, 3 bands, 671 irreducible k-points): 18 s on 4 vCPUs (AMD EPYC).", "Together these used 19 vCPU-minutes."]}}